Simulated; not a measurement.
{"formula": "NaClO4·2H2O", "space_group": "P-1", "property": "infrared spectrum", "method": {"name": "r²SCAN+rVV10, from the harmonic vibrations at Γ and the Born charges, with the response to a field in r²SCAN", "program": "dft", "known_error": "In our tests of r²SCAN on 200 measured infrared and Raman lines of 41 crystals, half of the frequencies were within 1.6% and nine in ten within 7%, soft ones worst, but no intensity was compared with a measurement."}, "notes": ["By symmetry, the optical modes are 36Ag, seen in Raman spectra alone; and 33Au, seen in infrared spectra alone.", "Only a few kinds of bond are examined in naming a mode's motion, so it may also stretch others.", "The lines are at their harmonic, transverse frequencies. Stability away from Γ wasn't calculated. Intensities are areas, averaged over directions and for a mole of the formula as it's written. A relative one has the largest as 100, and is null where symmetry forbids the line. Only the main shares of the kinetic energy are given.", "Harmonic stretches of bonds to H lie several per cent above the real ones.", "The remaining notes are on the crystal's structure and ground state.", "The gap in r²SCAN+rVV10 is typically 20 to 30% too narrow, by our tests."], "caution": "Some of these results are doubtful; see the notes after them.", "structure": {"cell": {"a": 6.012, "b": 6.895, "c": 7.399, "alpha": 63.9, "beta": 84.4, "gamma": 68.81}, "sites": [["Na", "2i", 0.2067, 0.1092, 0.0121], ["H", "2i", 0.1463, 0.6947, 0.3107], ["H", "2i", 0.2711, 0.6107, 0.1544], ["H", "2i", 0.4523, 0.1743, 0.6405], ["H", "2i", 0.4478, 0.929, 0.7257], ["Cl", "2i", 0.2218, 0.6451, 0.7242], ["O", "2i", 0.0303, 0.8432, 0.7263], ["O", "2i", 0.1612, 0.7465, 0.1664], ["O", "2i", 0.1542, 0.5675, 0.5929], ["O", "2i", 0.2816, 0.4581, 0.9269], ["O", "2i", 0.4335, 0.7068, 0.6528], ["O", "2i", 0.4529, 0.0439, 0.7661]], "relaxed_in": "r²SCAN+rVV10", "starting_structure": "a calculated one from the Materials Project"}, "values": {"infrared_active_lines": 33, "strongest_line_cm-1": 3607, "its_intensity_km_per_mol": 766, "total_intensity_km_per_mol": 6018, "highest_polar_longitudinal_frequency_cm-1": 3767, "lines": [{"frequency_cm-1": 33, "symmetry": "Ag", "relative_intensity": null, "raman_active": true, "kinetic_energy": "O 74%"}, {"frequency_cm-1": 63, "symmetry": "Ag", "relative_intensity": null, "raman_active": true, "kinetic_energy": "O 67%, Cl 30%", "motion": "shifts ClO₄ groups"}, {"frequency_cm-1": 67, "symmetry": "Au", "relative_intensity": 1, "raman_active": false, "kinetic_energy": "O 92%", "motion": "turns ClO₄ groups"}, {"frequency_cm-1": 81, "symmetry": "Ag", "relative_intensity": null, "raman_active": true, "kinetic_energy": "O 71%, Cl 25%", "motion": "shifts ClO₄ groups"}, {"frequency_cm-1": 86, "symmetry": "Au", "relative_intensity": 3, "raman_active": false, "kinetic_energy": "O 70%, Na 19%"}, {"frequency_cm-1": 89, "symmetry": "Ag", "relative_intensity": null, "raman_active": true, "kinetic_energy": "O 80%, Cl 17%"}, {"frequency_cm-1": 96, "symmetry": "Au", "relative_intensity": 1, "raman_active": false, "kinetic_energy": "O 87%", "motion": "turns ClO₄ groups"}, {"frequency_cm-1": 98, "symmetry": "Ag", "relative_intensity": null, "raman_active": true, "kinetic_energy": "O 63%, Na 26%"}, {"frequency_cm-1": 103, "symmetry": "Au", "relative_intensity": 2, "raman_active": false, "kinetic_energy": "O 75%, Na 18%"}, {"frequency_cm-1": 110, "symmetry": "Ag", "relative_intensity": null, "raman_active": true, "kinetic_energy": "O 63%, Na 31%"}, {"frequency_cm-1": 128, "symmetry": "Ag", "relative_intensity": null, "raman_active": true, "kinetic_energy": "O 84%", "motion": "turns ClO₄ groups"}, {"frequency_cm-1": 146, "symmetry": "Au", "relative_intensity": 3, "raman_active": false, "kinetic_energy": "O 56%, Na 31%"}, {"frequency_cm-1": 155, "symmetry": "Au", "relative_intensity": 2, "raman_active": false, "kinetic_energy": "O 59%, Na 30%"}, {"frequency_cm-1": 156, "symmetry": "Ag", "relative_intensity": null, "raman_active": true, "kinetic_energy": "O 77%"}, {"frequency_cm-1": 165, "symmetry": "Ag", "relative_intensity": null, "raman_active": true, "kinetic_energy": "O 72%", "motion": "shifts H₂O groups"}, {"frequency_cm-1": 167, "symmetry": "Ag", "relative_intensity": null, "raman_active": true, "kinetic_energy": "O 61%, Na 28%", "motion": "shifts H₂O groups"}, {"frequency_cm-1": 171, "symmetry": "Au", "relative_intensity": 6, "raman_active": false, "kinetic_energy": "O 78%, H 16%", "motion": "shifts H₂O groups"}, {"frequency_cm-1": 188, "symmetry": "Au", "relative_intensity": 3, "raman_active": false, "kinetic_energy": "O 83%", "motion": "shifts H₂O groups"}, {"frequency_cm-1": 188, "symmetry": "Ag", "relative_intensity": null, "raman_active": true, "kinetic_energy": "O 79%", "motion": "shifts H₂O groups"}, {"frequency_cm-1": 209, "symmetry": "Au", "relative_intensity": 3, "raman_active": false, "kinetic_energy": "O 82%", "motion": "shifts H₂O groups"}, {"frequency_cm-1": 213, "symmetry": "Ag", "relative_intensity": null, "raman_active": true, "kinetic_energy": "O 60%, Na 33%"}, {"frequency_cm-1": 246, "symmetry": "Ag", "relative_intensity": null, "raman_active": true, "kinetic_energy": "O 55%, Na 42%"}, {"frequency_cm-1": 248, "symmetry": "Au", "relative_intensity": 6, "raman_active": false, "kinetic_energy": "O 48%, Na 47%"}, {"frequency_cm-1": 266, "symmetry": "Ag", "relative_intensity": null, "raman_active": true, "kinetic_energy": "O 63%, Na 26%", "motion": "shifts H₂O groups"}, {"frequency_cm-1": 268, "symmetry": "Au", "relative_intensity": 0, "raman_active": false, "kinetic_energy": "O 53%, Na 35%", "motion": "shifts H₂O groups"}, {"frequency_cm-1": 292, "symmetry": "Au", "relative_intensity": 3, "raman_active": false, "kinetic_energy": "O 47%, Na 43%"}, {"frequency_cm-1": 302, "symmetry": "Ag", "relative_intensity": null, "raman_active": true, "kinetic_energy": "Na 51%, O 43%"}, {"frequency_cm-1": 375, "symmetry": "Ag", "relative_intensity": null, "raman_active": true, "kinetic_energy": "H 80%, O 17%", "motion": "turns H₂O groups"}, {"frequency_cm-1": 395, "symmetry": "Au", "relative_intensity": 34, "raman_active": false, "kinetic_energy": "H 82%", "motion": "turns H₂O groups"}, {"frequency_cm-1": 398, "symmetry": "Ag", "relative_intensity": null, "raman_active": true, "kinetic_energy": "H 84%, O 15%", "motion": "turns H₂O groups"}, {"frequency_cm-1": 435, "symmetry": "Au", "relative_intensity": 14, "raman_active": false, "kinetic_energy": "H 74%, O 22%", "motion": "turns H₂O groups"}, {"frequency_cm-1": 447, "symmetry": "Ag", "relative_intensity": null, "raman_active": true, "kinetic_energy": "O 80%, H 20%", "motion": "bends ClO₄ groups"}, {"frequency_cm-1": 449, "symmetry": "Au", "relative_intensity": 2, "raman_active": false, "kinetic_energy": "O 90%", "motion": "bends ClO₄ groups"}, {"frequency_cm-1": 462, "symmetry": "Au", "relative_intensity": 6, "raman_active": false, "kinetic_energy": "O 67%, H 32%", "motion": "bends ClO₄ groups"}, {"frequency_cm-1": 468, "symmetry": "Ag", "relative_intensity": null, "raman_active": true, "kinetic_energy": "O 81%, H 18%", "motion": "bends ClO₄ groups"}, {"frequency_cm-1": 477, "symmetry": "Ag", "relative_intensity": null, "raman_active": true, "kinetic_energy": "H 73%, O 27%", "motion": "turns H₂O groups"}, {"frequency_cm-1": 488, "symmetry": "Au", "relative_intensity": 34, "raman_active": false, "kinetic_energy": "H 63%, O 36%", "motion": "turns H₂O groups"}, {"frequency_cm-1": 504, "symmetry": "Ag", "relative_intensity": null, "raman_active": true, "kinetic_energy": "H 79%, O 18%", "motion": "turns H₂O groups"}, {"frequency_cm-1": 521, "symmetry": "Au", "relative_intensity": 21, "raman_active": false, "kinetic_energy": "H 86%", "motion": "turns H₂O groups"}, {"frequency_cm-1": 588, "symmetry": "Ag", "relative_intensity": null, "raman_active": true, "kinetic_energy": "H 62%, O 30%", "motion": "turns H₂O groups"}, {"frequency_cm-1": 593, "symmetry": "Au", "relative_intensity": 46, "raman_active": false, "kinetic_energy": "H 53%, O 36%"}, {"frequency_cm-1": 610, "symmetry": "Au", "relative_intensity": 6, "raman_active": false, "kinetic_energy": "O 58%, H 27%", "motion": "bends ClO₄ groups"}, {"frequency_cm-1": 614, "symmetry": "Ag", "relative_intensity": null, "raman_active": true, "kinetic_energy": "O 61%, H 24%", "motion": "bends ClO₄ groups"}, {"frequency_cm-1": 621, "symmetry": "Au", "relative_intensity": 0, "raman_active": false, "kinetic_energy": "O 71%, Cl 18%", "motion": "bends ClO₄ groups"}, {"frequency_cm-1": 627, "symmetry": "Ag", "relative_intensity": null, "raman_active": true, "kinetic_energy": "O 77%, Cl 18%", "motion": "bends ClO₄ groups"}, {"frequency_cm-1": 646, "symmetry": "Au", "relative_intensity": 11, "raman_active": false, "kinetic_energy": "H 48%, O 45%"}, {"frequency_cm-1": 650, "symmetry": "Ag", "relative_intensity": null, "raman_active": true, "kinetic_energy": "O 55%, H 32%", "motion": "bends ClO₄ groups"}, {"frequency_cm-1": 659, "symmetry": "Ag", "relative_intensity": null, "raman_active": true, "kinetic_energy": "H 72%, O 25%", "motion": "turns H₂O groups"}, {"frequency_cm-1": 660, "symmetry": "Au", "relative_intensity": 10, "raman_active": false, "kinetic_energy": "H 57%, O 35%", "motion": "turns H₂O groups"}, {"frequency_cm-1": 942, "symmetry": "Au", "relative_intensity": 4, "raman_active": false, "kinetic_energy": "O 98%", "motion": "stretches Cl–O symmetrically"}, {"frequency_cm-1": 944, "symmetry": "Ag", "relative_intensity": null, "raman_active": true, "kinetic_energy": "O 98%", "motion": "stretches Cl–O symmetrically"}, {"frequency_cm-1": 1064, "symmetry": "Au", "relative_intensity": 79, "raman_active": false, "kinetic_energy": "O 57%, Cl 43%", "motion": "stretches Cl–O antisymmetrically"}, {"frequency_cm-1": 1069, "symmetry": "Ag", "relative_intensity": null, "raman_active": true, "kinetic_energy": "O 56%, Cl 43%", "motion": "stretches Cl–O antisymmetrically"}, {"frequency_cm-1": 1107, "symmetry": "Au", "relative_intensity": 74, "raman_active": false, "kinetic_energy": "O 56%, Cl 43%", "motion": "stretches Cl–O antisymmetrically"}, {"frequency_cm-1": 1127, "symmetry": "Ag", "relative_intensity": null, "raman_active": true, "kinetic_energy": "O 55%, Cl 44%", "motion": "stretches Cl–O antisymmetrically"}, {"frequency_cm-1": 1150, "symmetry": "Au", "relative_intensity": 69, "raman_active": false, "kinetic_energy": "O 56%, Cl 43%", "motion": "stretches Cl–O antisymmetrically"}, {"frequency_cm-1": 1159, "symmetry": "Ag", "relative_intensity": null, "raman_active": true, "kinetic_energy": "O 56%, Cl 44%", "motion": "stretches Cl–O antisymmetrically"}, {"frequency_cm-1": 1635, "symmetry": "Au", "relative_intensity": 31, "raman_active": false, "kinetic_energy": "H 93%", "motion": "bends H₂O groups"}, {"frequency_cm-1": 1645, "symmetry": "Ag", "relative_intensity": null, "raman_active": true, "kinetic_energy": "H 93%", "motion": "bends H₂O groups"}, {"frequency_cm-1": 1654, "symmetry": "Au", "relative_intensity": 9, "raman_active": false, "kinetic_energy": "H 93%", "motion": "bends H₂O groups"}, {"frequency_cm-1": 1674, "symmetry": "Ag", "relative_intensity": null, "raman_active": true, "kinetic_energy": "H 93%", "motion": "bends H₂O groups"}, {"frequency_cm-1": 3606, "symmetry": "Ag", "relative_intensity": null, "raman_active": true, "kinetic_energy": "H 95%", "motion": "stretches O–H"}, {"frequency_cm-1": 3607, "symmetry": "Au", "relative_intensity": 100, "raman_active": false, "kinetic_energy": "H 95%", "motion": "stretches O–H"}, {"frequency_cm-1": 3632, "symmetry": "Ag", "relative_intensity": null, "raman_active": true, "kinetic_energy": "H 95%", "motion": "stretches O–H"}, {"frequency_cm-1": 3632, "symmetry": "Au", "relative_intensity": 77, "raman_active": false, "kinetic_energy": "H 95%", "motion": "stretches O–H"}, {"frequency_cm-1": 3744, "symmetry": "Ag", "relative_intensity": null, "raman_active": true, "kinetic_energy": "H 94%", "motion": "stretches O–H"}, {"frequency_cm-1": 3747, "symmetry": "Au", "relative_intensity": 58, "raman_active": false, "kinetic_energy": "H 94%", "motion": "stretches O–H"}, {"frequency_cm-1": 3752, "symmetry": "Ag", "relative_intensity": null, "raman_active": true, "kinetic_energy": "H 94%", "motion": "stretches O–H"}, {"frequency_cm-1": 3753, "symmetry": "Au", "relative_intensity": 64, "raman_active": false, "kinetic_energy": "H 94%", "motion": "stretches O–H"}]}, "ground_state": {"method": "r²SCAN+rVV10", "program": "dft", "energy_above_hull_meV_per_atom": 32, "magnetic_order": "none"}, "notes_on_the_results": {"notes": ["The Born charges, as means over directions and each element's atoms, are 1.07 for Na, 0.50 for H, 3.27 for Cl and −1.06 for O. A line's dipole needn't follow from the mean Born charges, since their principal values run from 0.27 to 0.94 for H and from −2.02 to −0.66 for O.", "The lowest vibration at Γ, at 33 cm⁻¹, is too near zero to tell whether the crystal would distort."]}, "run_times": {"this_property": ["r²SCAN+rVV10 finite-difference Γ-point phonons with their ground state (24 atoms, 48 k-points): 3.9 min on 16 vCPUs (AMD EPYC).", "r²SCAN DFPT permittivity and Born charges with their ground state (24 atoms, 48 k-points, further k-points of its own for the field's response): 15 s on 16 vCPUs (AMD EPYC).", "Together these used 67 vCPU-minutes."]}}